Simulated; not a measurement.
{"formula": "Y3Mg2Zn2", "space_group": "C2/m", "property": "orbital make-up of the electronic states", "method": {"name": "r²SCAN, with Löwdin's projections of the states", "program": "our DFT code", "known_error": "In our tests on 61 crystals, our DFT code and VASP agreed within 0.05 eV on a centre and 1 point on a share nine times in ten, but another choice of orbitals often changes a share by 10 to 60% of itself, and typically moves a centre by 0.1 eV, or by 0.3 for an early metal's d and 0.7 for a metal's p."}, "notes": ["Our DFT code projects the states on free atoms' orbitals, made orthogonal by Löwdin's method, and our own script averages over energy, so counts and shares are approximate.", "A shell's centre is the mean energy of the middle 80% of its filled states, over all its element's atoms, and its marks are the means around their 10% and 90% points. Its count includes its share of the bonds, so a formally empty shell has one too.", "In our tests against measurement (in arXiv:1505.05245 and arXiv:2007.11150), r²SCAN put the d states of Zn and Cd 1.6 to 3.2 eV too high.", "Energies are from the Fermi level, and states are counted down to −17 eV. A shell may have gaps between its marks, so its centre is a mean and needn't be a level. Weight in a distant band can pull a mark far out, and the centre too.", "Densities of states are of both spins, and are converged to about 5%, except beside narrow peaks and in dips. Those at the Fermi level are averaged over about 0.1 eV, so beside a steep edge they take in its tail.", "The rest of the states lies in shells that aren't named, such as most elements' outer s, or in no orbital, as between the atoms. Most metals' empty p shells aren't projected on, so their neighbours' counts and shares take in part of that weight.", "The d shell of Y is wide enough to take in part of the neighbours' states, so its weight in the filled states and at the Fermi level can be too high."], "structure": {"cell": {"a": 10.498, "b": 4.954, "c": 6.49, "beta": 95.1}, "sites": [["Y", "2a", 0, 0, 0], ["Y", "4i", 0.3715, 0, 0.3144], ["Mg", "4i", 0.3146, 0, 0.7994], ["Zn", "4i", 0.1069, 0, 0.4361]], "relaxed_in": "r²SCAN", "starting_structure": "a calculated one from the Alexandria database"}, "values": {"filled_shells": {"Y 4d": {"electrons_per_atom": 2.6, "centre_eV": -1.27, "lower_mark_eV": -3.7, "upper_mark_eV": -0.2}, "Zn 3d": {"electrons_per_atom": 9.9, "centre_eV": -7.13, "lower_mark_eV": -7.4, "upper_mark_eV": -6.9}}, "states_at_the_fermi_level_per_eV_per_atom": 0.81, "mean_states_per_eV_per_atom_in_ranges_from_the_fermi_level": {"−1.5 to 0 eV": 0.74, "−0.3 to 0 eV": 0.92, "0 to 0.3 eV": 0.72, "0 to 1.5 eV": 0.6}, "shares_at_the_fermi_level_percent": {"Y 4d": 75, "the rest": 25}, "states_at_the_fermi_level_per_eV_per_atom_of_its_element": {"Y 4d": 1.42, "Zn 3d": 0.013}}, "ground_state": {"method": "r²SCAN", "program": "our DFT code", "energy_above_hull_meV_per_atom": 58, "magnetic_order": "none"}, "notes_on_the_results": {"notes": ["Within 1.5 eV of the Fermi level the density of states, per eV and atom and averaged over about 0.1 eV, is highest (0.95) at −0.20 eV. It stays above half of that from −1.68 to +0.38 eV, which reaches beyond those 1.5 eV. Within 1.5 eV of the Fermi level it is lowest (0.43) at +0.55 eV."]}, "run_times": {"this_property": ["Our DFT code, r²SCAN single point with density of states (7 atoms, 384 k-points, 2,250-point k-mesh for the density of states): 27 s on 16 vCPUs (AMD EPYC)."]}}